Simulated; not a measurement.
{"formula": "Pd5SnP", "space_group": "P4/mmm", "property": "surface energy and work function", "of": {"face": "(1 0 0)", "terminations": ["Pd3P, with Pd2Sn at 1.98 Å beneath it as cut", "Pd2Sn, with Pd3P at 1.98 Å beneath it as cut"]}, "method": {"name": "r²SCAN on a slab", "program": "dft", "known_error": "In our r²SCAN tests, work functions were 0.2 eV too low on average and up to 0.7 (37 faces of 16 crystals), and five elements' mean surface energies within 21% of measurement; compounds' are untested."}, "notes": ["The surface stress is rough: in our test on one face of a metal, it went from 0.8 to 1.9 N/m with the mesh and the thickness.", "The cut breaks 21.7 Pd–Pd (2.80 to 2.87 Å), 14.5 Pd–Sn (2.80 to 2.87 Å) and 7.2 Pd–P (2.43 Å) bonds per nm², for the two new faces together.", "The slab's two sides differ, so its energy and stress are their means, and any pair of numbers is in the order of the terminations.", "The slab is bare and stoichiometric. A learned potential (PET-OMat) chose its cut and starting positions, from which r²SCAN relaxed it, with its middle held. A reconstruction may have been missed, and no other thickness was tried.", "The values leave out spin–orbit coupling."], "values": {"mean_surface_energy_J_per_m2": 1.29, "work_function_eV": [4.85, 4.3], "mean_tensile_surface_stress_averaged_over_directions_N_per_m": 1.8, "outer_atoms_move_out_from_slab_middle_A": [{"Pd": -0.07, "P": -0.04}, {"Pd": -0.08, "Sn": -0.01}]}, "structure": {"cell": {"a": 3.958, "c": 6.969}, "sites": [["Pd", "1a", 0, 0, 0], ["Pd", "4i", 0, 0.5, 0.2989], ["Sn", "1c", 0.5, 0.5, 0], ["P", "1b", 0, 0, 0.5]], "relaxed_in": "r²SCAN", "starting_structure": "a calculated one from the Materials Project", "slab": {"atoms": 28, "thickness_A": 15.8, "surface_cell": {"a": 3.96, "b": 6.97, "gamma": 90.0}}}, "ground_state": {"method": "r²SCAN", "program": "dft", "energy_above_hull_meV_per_atom": 0, "magnetic_order": "none"}, "notes_on_the_results": {"notes": ["Another cut of this face gives 1.29 J/m²."]}, "run_times": {"this_property": ["The learned potential PET-OMat, first guess at the structure, which DFT may not use (7 atoms): 9 s on 4 vCPUs (AMD EPYC).", "The learned potential PET-OMat, screening and relaxations of candidate slabs, 3 runs (at most 112 atoms): from 40 s (1 face) to 2.8 min (13 faces) on 16 vCPUs (AMD EPYC), summing to 4.1 min.", "r²SCAN relaxation in a fixed cell, 5 runs (cell with vacuum): from 34 s (28 atoms, 49 k-points, 5 steps) to 98 s (56 atoms, 30 k-points, 4 steps) on 16 vCPUs (AMD EPYC), summing to 4.4 min.", "r²SCAN single point, 7 runs: from 16 s (14 atoms, 10×10×10 k-mesh) to 1.9 min (56 atoms, 56 k-points, cell with vacuum) on 16 vCPUs (AMD EPYC), summing to 5.4 min.", "r²SCAN single point, 2 runs (7 atoms): 36 s (1,904 k-points) and 84 s (2,100 k-points) on 4 vCPUs (AMD EPYC).", "Together these used 3.9 vCPU-hours.", "These runs were for 5 cuts of its faces together."]}}